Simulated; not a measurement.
{"formula": "Na3OsO5", "space_group": "P3_121", "property": "orbital make-up of the electronic states", "method": {"name": "r²SCAN, with Löwdin's projections of the states", "program": "our DFT code", "known_error": "In our tests on 61 crystals, our DFT code and VASP agreed within 0.05 eV on a centre and 1 point on a share nine times in ten, but another choice of orbitals often changes a share by 10 to 60% of itself, and typically moves a centre by 0.1 eV, or by 0.3 for an early metal's d and 0.7 for a metal's p."}, "notes": ["Our DFT code projects the states on free atoms' orbitals, made orthogonal by Löwdin's method, and our own script averages over energy, so counts and shares are approximate.", "A shell's centre is the mean energy of the middle 80% of its filled states, over all its element's atoms, and its marks are the means around their 10% and 90% points. Its count includes its share of the bonds, so a formally empty shell has one too.", "What a shell has below the lowest energy that is counted, as in the 2s bands of N, O and F, is left out, so its count can be short.", "Energies are from the valence-band top, and states are counted down to −12 eV. A shell may have gaps between its marks, so its centre is a mean and needn't be a level. Weight in a distant band can pull a mark far out, and the centre too.", "The shares of the highest filled and the lowest empty state are means over any states that are degenerate with them. Those within 0.3 eV can differ, since a flatter band nearby can outweigh that state.", "The rest of the states lies in shells that aren't named, such as most elements' outer s, or in no orbital, as between the atoms. Most metals' empty p shells aren't projected on, so their neighbours' counts and shares take in part of that weight.", "These states are calculated without spin–orbit coupling, which would split Os 5d.", "The remaining notes are on the crystal's structure and ground state.", "The magnetic orders were compared without spin–orbit coupling, which is strong on Os, and can change which is lowest.", "r²SCAN can choose the wrong magnetic order, or give one to a crystal that really has none."], "caution": "The crystal's structure or ground state is in some doubt; see the notes after the results.", "values": {"filled_shells": {"Os 5d": {"electrons_per_atom": 4.8, "centre_eV": -6.72, "lower_mark_eV": -7.4, "upper_mark_eV": -2.7}, "O 2p": {"electrons_per_atom": 4.9, "centre_eV": -3.86, "lower_mark_eV": -7.0, "upper_mark_eV": -1.8}}, "shares_within_0.3_eV_of_the_valence_band_top_percent": {"O 2p": 51, "Os 5d": 44, "the rest": 5}, "shares_within_0.3_eV_of_the_conduction_band_bottom_percent": {"O 2p": 49, "Os 5d": 45, "the rest": 5}, "shares_of_the_highest_filled_state_percent": {"O 2p": 53, "Os 5d": 43, "the rest": 4}, "shares_of_the_lowest_empty_state_percent": {"O 2p": 50, "Os 5d": 44, "the rest": 6}}, "structure": {"cell": {"a": 5.514, "c": 13.358}, "sites": [["Na", "3a", 0.2721, 0, "1/3"], ["Na", "6c", 0.0964, 0.3843, 0.919], ["Os", "3b", 0.3903, 0, "5/6"], ["O", "3b", 0.7084, 0, "5/6"], ["O", "6c", 0.1622, 0.8395, 0.9403], ["O", "6c", 0.1712, 0.6601, 0.7688]], "relaxed_in": "r²SCAN", "starting_structure": "a calculated one from the Materials Project"}, "ground_state": {"method": "r²SCAN", "program": "our DFT code", "energy_above_hull_meV_per_atom": 0, "magnetic_order": "antiferromagnetic"}, "notes_on_the_results": {"notes": ["The remaining notes are on the crystal's structure and ground state.", "Without a U, the gap in r²SCAN of a compound with moments on an open d shell can be several times too narrow."]}, "run_times": {"this_property": ["Our DFT code, r²SCAN single point with density of states (54 atoms, 108 k-points, 432-point k-mesh for the density of states, spin-polarised): 5.4 min on 16 vCPUs (AMD EPYC)."]}}